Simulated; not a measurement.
{"formula": "Ba2YbReO6", "space_group": "Fm-3m", "property": "Bader charges", "method": {"name": "r²SCAN, with Bader's analysis of the density", "program": "our DFT code", "known_error": "In our tests on over 100 crystals, our DFT code's and VASP's mean charges of an element differed by 0.01 e in the median, and by about 0.3 e at most, in perchlorates, where our DFT code's match a calculation with all the electrons."}, "notes": ["A Bader charge is not an oxidation state: in a salt it's usually smaller, and in an alloy it also counts how the atoms share the space.", "Our own script averages the atoms' charges, and gives any maximum of the density on a bond between two like atoms of a non-metal or metalloid to those atoms.", "The values leave out spin–orbit coupling.", "The remaining notes are on the crystal's structure and ground state.", "r²SCAN binds trivalent Yb too weakly, by about 0.6 eV for each Yb atom beyond its usual error, and divalent YbCl₂ by 0.4, in our tests against measurement. It also puts Yb's filled 4f levels too high, which narrows the gap of a compound of divalent Yb or closes it.", "r²SCAN can give a metal moments that are too large, or that the real one lacks, and can choose the wrong order."], "caution": "Some of these results are doubtful; see the notes after them.", "values": {"mean_charges_e": null}, "structure": {"cell": {"a": 8.34}, "sites": [["Ba", "8c", 0.25, 0.25, 0.25], ["Yb", "4a", 0, 0, 0], ["Re", "4b", 0.5, 0.5, 0.5], ["O", "24e", 0.2663, 0, 0]], "relaxed_in": "r²SCAN", "starting_structure": "a calculated one from the Materials Project"}, "ground_state": {"method": "r²SCAN", "program": "our DFT code", "energy_above_hull_meV_per_atom": 0, "magnetic_order": "antiferromagnetic", "kind_of_order_is_decided_in_this_method": false}, "notes_on_the_results": {"notes": ["A run for this analysis departs from the ground state's: a moment differs by 1.33 μB. So one of the two isn't converged, or they are in different states. For that reason its figures, which follow, don't count as the crystal's values.", "Bader charges, in e, as each element's mean: Ba +1.58, Yb +1.95, Re +2.65 and O −1.29.", "The atoms' regions have mean volumes, in Å³, of: Ba 22.4, Yb 12.1, Re 9.7 and O 13.1.", "The remaining notes are on the crystal's structure and ground state.", "The magnetic order is undecided, since the lowest states are too close to rank with confidence.", "In its magnetic order, a distortion strains the crystal by up to 0.5% and shifts atoms by up to 0.02 Å, which is averaged out in the structure that is given.", "With an open 4f shell on Yb, the crystal may really have a gap: in our tests r²SCAN left none in NaYbS₂, to which HSE06 gave 2.2 eV.", "The ground state leaves out spin–orbit coupling, which is strong on Re, and can change or remove the moments, and with them the order and any gap.", "A further run with spin–orbit coupling ended with markedly other moments than the ground state's, which may or may not be the coupling's doing."]}, "run_times": {"this_property": ["Our DFT code, r²SCAN single point with Bader charges (20 atoms, 294 k-points, spin-polarised): 3.2 min on 16 vCPUs (AMD EPYC)."]}}